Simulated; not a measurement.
{"formula": "BaTi(BO3)2", "space_group": "R-3", "property": "point defect", "of": {"defect": "B vacancy"}, "method": {"name": "HSE06 supercell at one k-point, with the atoms held where r²SCAN left them after a search in PBEsol, and corrected for its size", "program": "VASP 6.6.1, with our DFT code for the band gap and the permittivities, and pydefect 0.10.1 for the correction"}, "notes": ["Charges from +3 to −3 were calculated, in a supercell of 80 atoms whose images lie 10.1 Å apart. There, at one mean-value k-point, away from Γ, VASP relaxed 41 defect structures with PBEsol, and then, with r²SCAN, the best at each charge that the defect held. A relaxation stops, often at its first step in the second functional, once it is predicted to gain under 4 meV more in the first or 8 meV in the second, and that gain is counted. One that runs out of steps may have up to 50 meV left. The size correction (after Kumagai and Oba) uses a static permittivity of 15.0 to 17.6 by axis.", "Only the nearest neighbours are listed, so longer bonds may be left out.", "In such a compound of Ti, HSE06's gap may be too wide as well as too narrow, and the levels' depths err with it.", "The remaining notes are on the crystal's structure and ground state.", "The gap in r²SCAN is typically 20 to 30% too narrow, by our tests."], "caution": "Some of these results are doubtful; see the notes after them.", "structure": {"cell": {"a": 5.039, "c": 16.418}, "sites": [["Ba", "3a", 0, 0, 0], ["Ti", "3b", 0, 0, 0.5], ["B", "6c", 0, 0, 0.2339], ["O", "18f", 0.0239, 0.4671, 0.9035]], "relaxed_in": "r²SCAN", "starting_structure": "a measured one from the Crystallography Open Database"}, "values": {"host_band_gap_eV": 4.24, "stable_charges": null, "transition_levels": [{"charges": "+2/+1", "above_valence_band_eV": null, "below_conduction_band_eV": null}, {"charges": "+1/0", "above_valence_band_eV": 1.99, "below_conduction_band_eV": 2.24}, {"charges": "0/-3", "above_valence_band_eV": null, "below_conduction_band_eV": null}]}, "ground_state": {"method": "r²SCAN", "program": "our DFT code", "energy_above_hull_meV_per_atom": 0, "magnetic_order": "none"}, "notes_on_the_results": {"notes": ["The perfect crystal gains by a distortion that a defect or a carrier set off in another calculation, so it is probably unstable at 0 K, and these numbers are for the undistorted form.", "VASP then ran HSE06 on seven of the defect's structures and on the perfect cell, with the atoms held. Those are the states that were stable in r²SCAN or might become so, and the hybrid hasn't tested any other charge. The valence-band top is the perfect cell's highest level, moved by r²SCAN's step from its k-point to the true top, and the gap of 4.2 eV is HSE06's by our DFT code.", "The study in r²SCAN has these doubts. The closed shell at a charge of −1 came out unstable beside a stable open one, from whose structure it wasn't started. So a lower form or spin of it may have been missed, and its energy and levels aren't settled. That charge may be the lowest in mid-gap, so the energy there isn't settled. The hybrid ran only on its structures, so a level beside a charge of −1 isn't settled here either.", "A hybrid can put a charge's structures and spins in another order than r²SCAN does, and tends to favour bonds between anions. So any other one that r²SCAN had relaxed was to be repeated too, if by r²SCAN's differences of energy it would come within 0.2 eV of being stable in HSE06, within 0.5 eV at a charge that HSE06 hadn't yet run, or within 0.8 eV where it has more such bonds than r²SCAN's choice. None came so near.", "As the Fermi level rises through the gap, the defect's charge seems to go from +2 to +1, then 0, then −3. (+1/0) lies 1.99 eV above the valence-band top and 2.24 eV below the conduction-band bottom. (0/−3) isn't settled, and came out 2.03 eV above the valence-band top and 2.20 eV below the conduction-band bottom. It takes more than one electron at once (negative U), and there the charge −1 lies 0.22 eV higher and −2 lies 0.29 eV higher.", "At a charge of −3, its 3 nearest O (at first 1.37 Å away) move by up to 0.4 Å outwards. At a charge of 0, with one unpaired electron and 92% of the atoms' spin on two O, one O atom nearby moves 1.2 Å, and then has 1 O at 1.33 Å. At a charge of +1, one O atom nearby moves 1.5 Å, into the empty site, and then has 2 O at 1.45 Å. At a charge of +2, with one unpaired electron and 96% of the atoms' spin on three O, one O atom nearby moves 1.6 Å, into the empty site, and then has 2 O at 1.36 Å.", "At a charge of +2, HSE06 leaves a force of 1.2 eV/Å, net of any in the perfect cell, on an atom, so that state might gain up to some tenths of an eV by relaxing.", "At a charge of +3 and +2 at least one starting structure didn't settle, or rearranged the whole cell, and is left out. At a charge of −1 or above, the vacancy's holes can bond the anions around it in many ways. So further starting structures brought those anions together, or moved one towards the empty site. The most promising new structures, if any, were also relaxed in r²SCAN, and count where it finds them clearly lower. A still lower one isn't ruled out.", "At one or more charges, the potentials at the distant atoms, on which the correction for the supercell's size is aligned, disagree among themselves. So that correction is unusually uncertain there, and the values that it's likeliest to spoil aren't given."], "on_the_method": {"known_error": "This sort of defect wasn't checked systematically, but donors' levels deeper than 0.1 eV were 0.3 eV from measured ones on average, and anion vacancies' 0.5 eV."}}, "run_times": {"this_property": ["Our DFT code, r²SCAN single point (10 atoms, 81 k-points): 4 s on 4 vCPUs (Intel Xeon 6975P-C).", "Our DFT code, HSE06 single point with band energies (10 atoms, 81 k-points, bands at 1 k-point): 4.9 min on 16 vCPUs (AMD EPYC).", "Our DFT code, r²SCAN single point with band energies (10 atoms, 196 k-points, bands at 4 k-points): 7 s on 4 vCPUs (AMD EPYC).", "Our DFT code, r²SCAN DFPT Γ-point phonons, permittivity and Born charges with their ground state (10 atoms, 162 k-points, further k-points of its own for the field's response): 4 s on one H100 GPU.", "pydefect, finite-size charge corrections, 56 runs: 2 to 6 s each on 4 vCPUs (AMD EPYC), summing to 2.4 min.", "Its runs, timed or not, include those on the perfect crystal, and the semilocal search for the defect's structures."]}}